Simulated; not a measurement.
{"formula": "CuAu5Ga2", "space_group": "Pbam", "property": "electric field gradients and quadrupole couplings", "method": {"name": "r²SCAN", "program": "dft", "known_error": "These runs use's own PAW data, which differ from the ground state's."}, "notes": ["The gradients are for atoms at rest. Vzz is the tensor's principal value of largest size. A coupling is the size of eQVzz/h, for the isotope's tabulated quadrupole moment Q (Stone, IAEA, INDC(NDS)-0833, 2021). A site's number counts its element's sites in the structure's order.", "Spin–orbit coupling is left out, which can move the gradients at and beside Au. In our tests it moved some heavy elements' by next to nothing, and Bi's in Bi₂Se₃ by over half."], "caution": "Some of these results are doubtful; see the notes after them.", "values": {"sites": {"Cu": {"Vzz_1e21_V_per_m2": 2.17, "asymmetry": 0.77, "isotope": "63Cu", "quadrupole_coupling_size_MHz": 11.6, "highest_NQR_line_MHz": 6.33}, "Au1": {"Vzz_1e21_V_per_m2": 8.14, "asymmetry": 0.17, "Vzz_axis": "along c", "isotope": "197Au", "quadrupole_coupling_size_MHz": 108, "highest_NQR_line_MHz": 54.1}, "Au2": {"Vzz_1e21_V_per_m2": 6.6, "asymmetry": 0.21, "Vzz_axis": "at 84° to its shortest bond (to Ga)", "isotope": "197Au", "quadrupole_coupling_size_MHz": 87.3, "highest_NQR_line_MHz": 43.9}, "Au3": {"Vzz_1e21_V_per_m2": 14.1, "asymmetry": 0.17, "Vzz_axis": "at 59° to its shortest bond (to Ga)", "isotope": "197Au", "quadrupole_coupling_size_MHz": 187, "highest_NQR_line_MHz": 93.7}, "Ga": {"Vzz_1e21_V_per_m2": 8.72, "asymmetry": 0.29, "isotope": "69Ga", "quadrupole_coupling_size_MHz": 36.1, "highest_NQR_line_MHz": 18.3}}}, "structure": {"cell": {"a": 5.631, "b": 10.333, "c": 4.647}, "sites": [["Cu", "2a", 0, 0, 0], ["Au", "2c", 0, 0.5, 0], ["Au", "4g", 0.2053, 0.2481, 0], ["Au", "4h", 0.197, 0.0897, 0.5], ["Ga", "4h", 0.1764, 0.352, 0.5]], "relaxed_in": "r²SCAN", "starting_structure": "a calculated one from the Alexandria database"}, "ground_state": {"method": "r²SCAN", "program": "dft", "energy_above_hull_meV_per_atom": 61, "magnetic_order": "none"}, "notes_on_the_results": {"notes": ["At Au2, a coarser mesh of k-points changes the gradient by 7%.", "By Löwdin's projections in the DFT code, Au1's d orbitals hold 9.72 electrons, and dxy + dx²−y² − (dxz + dyz)/2 − dz² is +0.02, with z along the axis of Vzz; Au2's d orbitals hold 9.68 electrons, and dxy + dx²−y² − (dxz + dyz)/2 − dz² is −0.06, with z along the axis of Vzz; Au3's d orbitals hold 9.66 electrons, and dxy + dx²−y² − (dxz + dyz)/2 − dz² is +0.01, with z along the axis of Vzz. These counts move charge from anions to cations, so they compare only between sites with like neighbours, and to about 0.03 electron. A positive imbalance makes Vzz more positive, but uneven p orbitals, which aren't counted, often outweigh it.", "The gradient at Au1, Au2 and Au3 is less sure than the known error says. Those of linear gold(I) were 11 to 38% too small, and those of square-planar gold(III) up to 1.9 mm/s off, most of all where the measured one is near zero.", "At Cu and Ga, a coarser mesh of k-points may change the gradient by up to a quarter, or by 0.04 × 10²¹ V/m² where it is small."]}, "run_times": {"this_property": ["r²SCAN single point with electric field gradients (16 atoms, 720 k-points): 2.6 min on 4 vCPUs (Intel Xeon).", "r²SCAN single point with electric field gradients on a coarser k-mesh as a check (16 atoms, 336 k-points): 1.8 min on 4 vCPUs (Intel Xeon).", "r²SCAN single point (16 atoms, 336 k-points): 35 s on 16 vCPUs (Intel Xeon).", "Together these used 27 vCPU-minutes."]}}